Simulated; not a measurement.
{"property": "core-level binding energies and their shifts (XPS)", "surface": "hydroxylated α-Al₂O₃(0001), with 15.3 bridging OH per nm²", "species": "What this step leaves on the surface.", "step": "Later ligand exchange, on hydroxylated α-Al₂O₃(0001), with 15.3 bridging OH per nm²: first MgCp₂ binds at O–H and loses Cp as CpH; and in this step the grafted group loses Cp as CpH to another O–H", "equation": "O–H* + O–Mg(C₅H₅)* → (O)₂Mg* + CpH", "notation": "A star marks what is bound to the surface. The atoms before a grafted atom count the surface's hydrogens that its ligands have taken, and it may be bonded to more. Cp is cyclopentadienyl.", "molecules": ["MgCp₂, bis(cyclopentadienyl)magnesium", "CpH, cyclopentadiene"], "structure_from": "r²SCAN+rVV10 in our DFT code relaxed it, after a search with a learned potential. In that functional the step's energy is +1.69 eV, where a negative one is downhill. That doesn't show that the step occurs, and the product may have lower forms.", "series": ["Core levels after a step on several surfaces: first MgCp₂ binds at X–H and loses Cp as CpH; and in this step the grafted group loses Cp as CpH to another X–H, changing the surface", "Core levels after a step on hydroxylated α-Al₂O₃(0001), with 15.3 bridging OH per nm²: first M(C₅H₅)₂ binds at O–H and loses Cp as CpH; and in this step the grafted group loses Cp as CpH to another O–H, changing the central atom M", "Core levels after a step on hydroxylated α-Al₂O₃(0001), with 15.3 bridging OH per nm²: MgCp₂ loses one Cp after another, the first as it arrives from the gas, changing the number of ligands already lost"], "slab": "The slab was cut from the bulk crystal, with 4 Al–O₃–Al layers, of which the lowest is held. Each outer Al was replaced by three H. Its back is bare and relaxed. Here its cell has 49 Al, 84 O, 19 H and Mg in all, on 1.37 nm², which makes 0.73 of the added species per nm².", "definition": "A binding energy is the energy that takes one electron out of that atom's core shell, with the other electrons relaxed and the nuclei held, as in the main line of an X-ray photoelectron spectrum (XPS). It counts from the clean face's vacuum level, with the substrate's own lines held where they are on the clean face, as spectra are aligned in practice. A measured spectrum counts from the sample's Fermi level, and so lies several eV lower, so it's the distances between the lines here, the substrate's included, that compare with one. A shift is this line less the other, so that a positive one is a higher binding energy. Its initial-state part is the change in the depth of the shell's Kohn–Sham level without a hole, and its final-state part is the rest, which is negative where the hole is better screened. Satellites, multiplets and vibrations are left out.", "method": "Plane-wave PAW DFT in VASP 6.6.1, in r²SCAN, HSE06 and PBEsol, all on that one structure, with a cutoff of 450 eV, real-space projectors, Gaussian smearing of 0.05 eV, the Γ point, and the Coulomb kernel cut off across the vacuum. The PAW files are Al_GW, O, H and Mg_GW. Each energy is the difference of two self-consistent total energies, with and without the hole (ΔSCF). The hole is spherical and has no spin, and the rest of the core is frozen. The runs have no spin. The electron leaves the slab. Our own classical correction turns the thin slab, with a hole in every cell, into a thick solid with one hole. It treats the hole as a charge in a layered dielectric (after Komsa and Pasquarello, Phys. Rev. Lett. 110, 095505, 2013), whose permittivity is the slab's own answer to a field in r²SCAN. With a hole the bands' fillings are held, with few or no empty bands, so VASP's warnings of too few bands and of their order are expected. The energy is minimised until a step gains under 3 meV, or for at most 16 steps (twice, if those still gain over 30), in PBEsol from the ground state's orbitals, and then in each other functional from the last one's. That aims at the state which grows out of the ground state, though where the hole pulls an empty level down, electrons can drift into it. Charges are Bader's, from critic2, and count the hole's own. They're only a rough guide to a shift, since a hole makes its atom's basin swell, and the border between two atoms of one element moves easily. So a species' gain of Bader electrons overstates what the hole draws from the slab, most of all where its atom is bonded to the surface. A bond here is a distance within about 0.4 Å of the sum of two covalent radii.", "scale": "The calculation gives only differences, so each functional is made to match one measured line of each element, which no shift depends on: Mg 2p3/2 at 49.5 eV from the Fermi level in magnesium (as given by the X-Ray Data Booklet), with HSE06 made to match r²SCAN on MgCp2 gas instead; O 1s at 539.9 eV in H2O gas (as given by Ozaki et al., 2016); Al 2p3/2 at 72.7 eV from the Fermi level in aluminium (as given by Preobrajenski et al., 2021), with HSE06 made to match r²SCAN on AlCl3 gas instead. ", "known_errors": "Our lab check was on OH, water and small molecules on oxides, half of them on TiO₂. r²SCAN missed 14 measured shifts between two lines of one element in one sample by 0.30 eV on average, or 11% of their mean size (HSE06 by 0.31 eV and PBEsol by 0.29 eV), and by 1.1 at most, and had the right sign in 14 of the 14 of 0.2 eV or more. It missed 4 distances between lines of unlike elements by 0.34 eV on average, or 0.16% (HSE06 by 0.26 eV and PBEsol by 0.53 eV), and by 0.5 at most. That met our own marks. It had no case like this one, with such a species on this sort of substrate, so these values' errors may be larger. The scale of Mg and Al is set in a metallic crystal, and carries over to other materials less well. On such scales r²SCAN's binding energies of gases were off from measurements by -0.1 to +0.1 eV for Sn, -1.2 to -0.3 eV for Ti, -1.1 to -0.3 eV for Cr, +0.3 to +0.4 eV for Fe and +0.2 to +0.9 eV for Co (at most 0.3%), and no other element was tested. A distance between such a line and another element's has that error too, and shifts between like compounds should be surer. On the molecules by which we chose the PAW files, r²SCAN's shifts differed on average from those of all-electron PySCF, whose whole core relaxes, by 0.29 eV for Mg (12%; 4 molecules; 0.07 eV in the final-state part alone), 0.03 eV for O (2%; 8 molecules; 0.05 eV in the final-state part alone) and 0.15 eV for Al (6%; 6 molecules; 0.09 eV in the final-state part alone). In tests on a few insulators and semiconductors, a line moved by 0.03 eV on average and 0.16 at most with the holes twice as far apart, at the same coverage (21 holes, in PBEsol); by 0.03 eV on average and 0.10 at most with a thicker slab (9 holes, in PBEsol); by 0.01 eV on average and 0.08 at most with a finer k-mesh (15 holes, in PBEsol); by 0.03 eV on average and 0.13 at most with a cutoff of 600 eV and exact projectors (9 holes, in r²SCAN). Between our thin slabs of one compound, the distance of the substrate's own lines from each other varies by up to about 0.4 eV (0.7 in SrTiO₃). No shift of a surface species from a free molecule was checked against measurements, and such a one also has the error of the face's vacuum level. The lines are for this coverage, and include the field of the species in the other cells. In three PBEsol tests outside metals, a quarter of the coverage moved a line by 0.14 to 0.37 eV, or 14 to 27% of the species' change to the vacuum level. A line also depends on its structure: bonds 0.02 Å shorter moved one molecule's Hf 4f by 0.22 eV.", "substrate": {"about": "Its own lines are of a hole on one atom near the clean slab's middle, which is only 4 Å under its outermost atoms, moved by their initial-state shifts to the mean of that element's atoms there.", "binding_energy_eV": {"Al 2p3/2": {"r²SCAN": 77.52, "HSE06": 77.42, "PBEsol": 77.28}, "O 1s": {"r²SCAN": 534.24, "HSE06": 534.16, "PBEsol": 534.34}}, "standard_deviation_of_those_atoms'_levels_in_r²SCAN_eV": {"Al": 0.13, "O": 0.04}, "electronic_permittivity_in_the_slab's_middle_in_r²SCAN": 3.2, "change_of_the_vacuum_level_from_the_clean_face's_in_r²SCAN_eV": 0.02}, "lines": [{"line": "Mg 2p3/2", "atom": "Mg1", "which_is": "Mg, bonded to 3 O of the surface", "atoms_like_it_with_itself": 1, "bond_lengths_ang": {"surface O": [1.82, 1.83, 1.89]}, "height_over_the_clean_face's_outermost_heavy_atom_ang": 0.4, "binding_energy_eV": {"r²SCAN": 53.96, "HSE06": 54.07, "PBEsol": 53.84}, "shifts": [{"from": "free MgCp2's Mg bonded to 10 C", "eV": {"r²SCAN": -2.7, "HSE06": -2.59, "PBEsol": -2.66}, "initial-state_part_in_r²SCAN_eV": -2.36, "final-state_part_in_r²SCAN_eV": -0.34}], "in_r²SCAN": {"bader_charge_without_and_with_the_hole_e": [1.65, 2.29], "species'_gain_of_bader_electrons_with_the_hole": 0.37, "correction_for_the_hole's_images_already_included_eV": 2.15}}, {"line": "O 1s", "atom": "O2", "which_is": "surface O bonded to H and 2 Al, and to Mg of the species", "atoms_like_it_with_itself": 1, "bond_lengths_ang": {"H": [0.97], "Al": [1.85, 2.07], "species Mg": [1.89]}, "height_over_the_clean_face's_outermost_heavy_atom_ang": 0.1, "binding_energy_eV": {"r²SCAN": 536.69, "HSE06": 536.63, "PBEsol": 536.65}, "shifts": [{"from": "the substrate's own line", "eV": {"r²SCAN": 2.45, "HSE06": 2.47, "PBEsol": 2.31}, "initial-state_part_in_r²SCAN_eV": 1.52, "final-state_part_in_r²SCAN_eV": 0.93}], "in_r²SCAN": {"bader_charge_without_and_with_the_hole_e": [-1.54, -0.92], "correction_for_the_hole's_images_already_included_eV": 2.15}}, {"line": "O 1s", "atom": "O3", "which_is": "surface O bonded to 2 Al, and to Mg of the species", "atoms_like_it_with_itself": 2, "bond_lengths_ang": {"Al": [1.77, 1.84], "species Mg": [1.82]}, "height_over_the_clean_face's_outermost_heavy_atom_ang": 0.0, "binding_energy_eV": {"r²SCAN": 533.38, "HSE06": 533.31, "PBEsol": 533.53}, "shifts": [{"from": "the substrate's own line", "eV": {"r²SCAN": -0.86, "HSE06": -0.85, "PBEsol": -0.82}, "initial-state_part_in_r²SCAN_eV": -1.27, "final-state_part_in_r²SCAN_eV": 0.41}], "in_r²SCAN": {"bader_charge_without_and_with_the_hole_e": [-1.63, -0.9], "range_of_the_like_atoms'_initial-state_shifts_from_this_one_eV": [0.0, 0.16], "correction_for_the_hole's_images_already_included_eV": 2.13}}], "agreement_of_the_functionals": {"shifts_whose_sign_they_agree_on": 3, "shifts_whose_sign_they_disagree_on": 0, "their_mean_span": "0.10 eV, or 5% of the shifts' mean size"}, "clean_face's_top_atoms'_binding_energies_in_r²SCAN_eV": ["O bonded to H and 2 Al, 0.0 Å deep: 535.89", "O bonded to 4 Al, 2.2 Å deep: 534.48"], "structure": {"about": "In Å, with z along the outward normal. The atoms with lines are numbered, and the rest of the species and the slab's nearest atoms follow.", "cell_ang": [[12.576, 0.0, 0.0], [-6.288, 10.891, 0.0], [0.0, 0.0, 18.0]], "atoms": ["Mg1 0.00 0.00 0.00", "O2 1.77 -0.59 -0.29", "O3 -0.27 1.76 -0.37", "H 2.29 -1.14 0.31", "Al -1.76 2.10 -1.26", "O -1.37 -1.15 -0.37", "Al 0.89 2.58 -1.55", "Al 2.80 0.57 -1.31", "Al 1.86 -2.10 -1.70", "H 0.86 3.75 0.45", "O 3.25 -2.61 -0.43", "O 0.68 4.11 -0.42", "O 0.71 -2.90 -0.40", "O -0.66 3.03 -2.57", "O 3.03 -0.93 -2.56", "O 4.31 0.04 -0.47", "O 2.34 2.05 -0.39", "H 4.05 -2.04 -0.44", "O 1.34 0.95 -2.49", "O -2.24 3.65 -0.41", "H -1.45 4.23 -0.37", "O -1.48 0.61 -2.55", "H -2.69 0.73 0.46", "O -2.94 0.95 -0.43", "O 0.27 -1.62 -2.52", "H 4.48 0.31 0.43", "Al -0.89 -2.60 -1.25"]}, "run_times": ["the ground state of a slab in VASP, in PBEsol and then r²SCAN and then HSE06, with its answer to a field (153 atoms): 1,096 s on 16 vCPUs (AMD EPYC).", "a core hole of a slab in VASP, in PBEsol and then r²SCAN and then HSE06, 3 runs (153 atoms): 805 to 1,322 s each on 16 vCPUs (AMD EPYC)."]}